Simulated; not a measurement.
{"formula": "WO3", "space_group": "P-42_1m", "property": "shifts of the vibrations at Γ with pressure", "method": {"name": "harmonic modes at Γ, from force constants by perturbation theory in r²SCAN, in cells with 2% less and more volume, with the shape and atoms relaxed", "program": "The DFT code, with our own scripts for the modes and their slopes", "known_error": "In our tests on 14 insulators without moments, half of 62 measured slopes, all under 10 cm⁻¹ per GPa, were met within 0.4, and nine in ten within 1.1."}, "notes": ["A Grüneisen parameter is −d ln ν/d ln V, and a slope is that times the frequency over the bulk modulus, both at zero pressure and 0 K.", "A line whose frequency is imaginary or zero is given no shift.", "In our tests, two codes' Grüneisen parameters differed by up to 0.15 for lines above 170 cm⁻¹, and mostly by up to 0.4 for those from 90 to 150, and none under 90 was compared. For a line near 90 cm⁻¹ that pressure softens fast, they were −5.9 and −4.4.", "Polar modes are taken at their transverse frequencies.", "A negative frequency is an imaginary one.", "The values leave out spin–orbit coupling.", "The remaining notes are on the crystal's structure and ground state.", "The gap in r²SCAN is typically 20 to 30% too narrow, by our tests."], "caution": "Some of these results are doubtful; see the notes after them.", "structure": {"cell": {"a": 7.563, "c": 3.901}, "sites": [["W", "4e", 0.2309, 0.7309, 0.0599], ["O", "4e", 0.2437, 0.7437, 0.5093], ["O", "8f", 0.0057, 0.2509, 0.005]], "relaxed_in": "r²SCAN", "starting_structure": "a calculated one from the Materials Project"}, "values": {"highest_mode_slope_cm-1_per_GPa": null, "highest_mode_gruneisen_parameter": null, "least_gruneisen_parameter_of_modes_from_50_cm-1": null, "modes": [{"frequency_cm-1": -54, "symmetry": "B1", "allowed_in": "Raman", "gruneisen_parameter": null, "slope_cm-1_per_GPa": null, "kinetic_energy_and_motion": "O 98%"}, {"frequency_cm-1": 65, "symmetry": "B1", "allowed_in": "Raman", "gruneisen_parameter": null, "slope_cm-1_per_GPa": null, "kinetic_energy_and_motion": "W 88%"}, {"frequency_cm-1": 72, "symmetry": "A1", "allowed_in": "Raman", "gruneisen_parameter": null, "slope_cm-1_per_GPa": null, "kinetic_energy_and_motion": "W 90%"}, {"frequency_cm-1": 81, "symmetry": "E", "allowed_in": "Raman and infrared", "gruneisen_parameter": null, "slope_cm-1_per_GPa": null, "kinetic_energy_and_motion": "W 83%, O 17%"}, {"frequency_cm-1": 130, "symmetry": "A1", "allowed_in": "Raman", "gruneisen_parameter": null, "slope_cm-1_per_GPa": null, "kinetic_energy_and_motion": "W 94%"}, {"frequency_cm-1": 216, "symmetry": "A2", "allowed_in": "neither Raman nor infrared", "gruneisen_parameter": null, "slope_cm-1_per_GPa": null, "kinetic_energy_and_motion": "W 73%, O 27%"}, {"frequency_cm-1": 232, "symmetry": "B2", "allowed_in": "Raman and infrared", "gruneisen_parameter": null, "slope_cm-1_per_GPa": null, "kinetic_energy_and_motion": "W 66%, O 34%"}, {"frequency_cm-1": 236, "symmetry": "E", "allowed_in": "Raman and infrared", "gruneisen_parameter": null, "slope_cm-1_per_GPa": null, "kinetic_energy_and_motion": "W 52%, O 48%"}, {"frequency_cm-1": 239, "symmetry": "E", "allowed_in": "Raman and infrared", "gruneisen_parameter": null, "slope_cm-1_per_GPa": null, "kinetic_energy_and_motion": "O 75%, W 25%"}, {"frequency_cm-1": 247, "symmetry": "A2", "allowed_in": "neither Raman nor infrared", "gruneisen_parameter": null, "slope_cm-1_per_GPa": null, "kinetic_energy_and_motion": "O 100%"}, {"frequency_cm-1": 249, "symmetry": "B1", "allowed_in": "Raman", "gruneisen_parameter": null, "slope_cm-1_per_GPa": null, "kinetic_energy_and_motion": "O 93%"}, {"frequency_cm-1": 257, "symmetry": "A1", "allowed_in": "Raman", "gruneisen_parameter": null, "slope_cm-1_per_GPa": null, "kinetic_energy_and_motion": "O 93%"}, {"frequency_cm-1": 259, "symmetry": "E", "allowed_in": "Raman and infrared", "gruneisen_parameter": null, "slope_cm-1_per_GPa": null, "kinetic_energy_and_motion": "O 98%"}, {"frequency_cm-1": 283, "symmetry": "A2", "allowed_in": "neither Raman nor infrared", "gruneisen_parameter": null, "slope_cm-1_per_GPa": null, "kinetic_energy_and_motion": "O 99%"}, {"frequency_cm-1": 290, "symmetry": "B2", "allowed_in": "Raman and infrared", "gruneisen_parameter": null, "slope_cm-1_per_GPa": null, "kinetic_energy_and_motion": "O 98%"}, {"frequency_cm-1": 300, "symmetry": "E", "allowed_in": "Raman and infrared", "gruneisen_parameter": null, "slope_cm-1_per_GPa": null, "kinetic_energy_and_motion": "O 86%"}, {"frequency_cm-1": 324, "symmetry": "E", "allowed_in": "Raman and infrared", "gruneisen_parameter": null, "slope_cm-1_per_GPa": null, "kinetic_energy_and_motion": "O 98%"}, {"frequency_cm-1": 326, "symmetry": "B1", "allowed_in": "Raman", "gruneisen_parameter": null, "slope_cm-1_per_GPa": null, "kinetic_energy_and_motion": "O 98%"}, {"frequency_cm-1": 329, "symmetry": "A1", "allowed_in": "Raman", "gruneisen_parameter": null, "slope_cm-1_per_GPa": null, "kinetic_energy_and_motion": "O 98%"}, {"frequency_cm-1": 329, "symmetry": "B2", "allowed_in": "Raman and infrared", "gruneisen_parameter": null, "slope_cm-1_per_GPa": null, "kinetic_energy_and_motion": "O 84%, W 16%"}, {"frequency_cm-1": 332, "symmetry": "E", "allowed_in": "Raman and infrared", "gruneisen_parameter": null, "slope_cm-1_per_GPa": null, "kinetic_energy_and_motion": "O 98%"}, {"frequency_cm-1": 367, "symmetry": "E", "allowed_in": "Raman and infrared", "gruneisen_parameter": null, "slope_cm-1_per_GPa": null, "kinetic_energy_and_motion": "O 66%, W 34%"}, {"frequency_cm-1": 376, "symmetry": "A2", "allowed_in": "neither Raman nor infrared", "gruneisen_parameter": null, "slope_cm-1_per_GPa": null, "kinetic_energy_and_motion": "O 83%, W 17%"}, {"frequency_cm-1": 417, "symmetry": "B2", "allowed_in": "Raman and infrared", "gruneisen_parameter": null, "slope_cm-1_per_GPa": null, "kinetic_energy_and_motion": "O 69%, W 31%"}, {"frequency_cm-1": 457, "symmetry": "A1", "allowed_in": "Raman", "gruneisen_parameter": null, "slope_cm-1_per_GPa": null, "kinetic_energy_and_motion": "O 100%"}, {"frequency_cm-1": 626, "symmetry": "B1", "allowed_in": "Raman", "gruneisen_parameter": null, "slope_cm-1_per_GPa": null, "kinetic_energy_and_motion": "O 99%; stretches W–O"}, {"frequency_cm-1": 657, "symmetry": "A1", "allowed_in": "Raman", "gruneisen_parameter": null, "slope_cm-1_per_GPa": null, "kinetic_energy_and_motion": "O 98%; stretches W–O"}, {"frequency_cm-1": 661, "symmetry": "E", "allowed_in": "Raman and infrared", "gruneisen_parameter": null, "slope_cm-1_per_GPa": null, "kinetic_energy_and_motion": "O 98%; stretches W–O"}, {"frequency_cm-1": 754, "symmetry": "A2", "allowed_in": "neither Raman nor infrared", "gruneisen_parameter": null, "slope_cm-1_per_GPa": null, "kinetic_energy_and_motion": "O 91%; stretches W–O"}, {"frequency_cm-1": 782, "symmetry": "B2", "allowed_in": "Raman and infrared", "gruneisen_parameter": null, "slope_cm-1_per_GPa": null, "kinetic_energy_and_motion": "O 96%; stretches W–O"}, {"frequency_cm-1": 784, "symmetry": "E", "allowed_in": "Raman and infrared", "gruneisen_parameter": null, "slope_cm-1_per_GPa": null, "kinetic_energy_and_motion": "O 96%; stretches W–O"}, {"frequency_cm-1": 791, "symmetry": "A1", "allowed_in": "Raman", "gruneisen_parameter": null, "slope_cm-1_per_GPa": null, "kinetic_energy_and_motion": "O 96%; stretches W–O"}, {"frequency_cm-1": 1014, "symmetry": "E", "allowed_in": "Raman and infrared", "gruneisen_parameter": null, "slope_cm-1_per_GPa": null, "kinetic_energy_and_motion": "O 99%; stretches W–O"}, {"frequency_cm-1": 1058, "symmetry": "B2", "allowed_in": "Raman and infrared", "gruneisen_parameter": null, "slope_cm-1_per_GPa": null, "kinetic_energy_and_motion": "O 99%; stretches W–O"}], "bulk_modulus_GPa": 161, "percent_change_of_axes_for_1_percent_of_volume": {"a": 0.25, "c": 0.51}}, "measured": ["Measured on WO3 (P21/c): bulk modulus 27 GPa."], "ground_state": {"method": "r²SCAN", "program": "dft", "energy_above_hull_meV_per_atom": 0, "magnetic_order": "none"}, "notes_on_the_results": {"notes": ["The lines at 782, 784 and 791 cm⁻¹ move too unevenly on the two sides to have a single slope. Squeezing and stretching give Grüneisen parameters of 0.39 and 0.11 at 782 cm⁻¹; 0.36 and 0.08 at 784 cm⁻¹; 0.29 and 0.00 at 791 cm⁻¹. Any other figure for such a line is the mean of the two sides', and counts as no value.", "An imaginary frequency means that in r²SCAN the crystal would distort along that vibration. Moving the atoms along the vibration at 54i cm⁻¹ would lower the space group to P2_12_12.", "No shift counts as a value, since the structure is unstable as calculated.", "Its harmonic spectrum, by frozen waves, has a mode of 59i cm⁻¹ at Z, so the crystal may distort at 0 K, and all of this is for the undistorted structure."]}, "run_times": {"this_property": ["r²SCAN relaxation in a fixed cell, 5 runs (16 atoms, 180 k-points): from 13 s (3 steps) to 29 s (5 steps) on 16 vCPUs (AMD EPYC), summing to 95 s.", "r²SCAN DFPT Γ-point phonons with their ground state, 3 runs (16 atoms, 72 k-points): 30 to 41 s each on 16 vCPUs (AMD EPYC), summing to 1.8 min.", "Together these used 54 vCPU-minutes."]}}